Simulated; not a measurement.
{"formula": "TiTa", "space_group": "P2_1/m", "property": "orbital make-up of the electronic states", "method": {"name": "r²SCAN, with Löwdin's projections of the states", "program": "our DFT code", "known_error": "In our tests on 61 crystals, our DFT code and VASP agreed within 0.05 eV on a centre and 1 point on a share nine times in ten, but another choice of orbitals often changes a share by 10 to 60% of itself, and typically moves a centre by 0.1 eV, or by 0.3 for an early metal's d and 0.7 for a metal's p."}, "notes": ["Our DFT code projects the states on free atoms' orbitals, made orthogonal by Löwdin's method, and our own script averages over energy, so counts and shares are approximate.", "A shell's centre is the mean energy of the middle 80% of its filled states, over all its element's atoms, and its marks are the means around their 10% and 90% points. Its count includes its share of the bonds, so a formally empty shell has one too.", "Energies are from the Fermi level, and states are counted down to −17 eV. A shell may have gaps between its marks, so its centre is a mean and needn't be a level. Weight in a distant band can pull a mark far out, and the centre too.", "Densities of states are of both spins, and are converged to about 5%, except beside narrow peaks and in dips. Those at the Fermi level are averaged over about 0.1 eV, so beside a steep edge they take in its tail.", "The rest of the states lies in shells that aren't named, such as most elements' outer s, or in no orbital, as between the atoms. Most metals' empty p shells aren't projected on, so their neighbours' counts and shares take in part of that weight.", "These states are calculated without spin–orbit coupling, which would split Ta 5d."], "caution": "The crystal's structure or ground state is in some doubt; see the notes after the results.", "structure": {"cell": {"a": 5.738, "b": 4.597, "c": 8.446, "beta": 108.69}, "sites": [["Ti", "2e", 0.0297, 0.25, 0.0844], ["Ti", "2e", 0.1249, 0.25, 0.755], ["Ti", "2e", 0.5306, 0.25, 0.0877], ["Ta", "2e", 0.2896, 0.25, 0.4178], ["Ta", "2e", 0.6235, 0.25, 0.7567], ["Ta", "2e", 0.7918, 0.25, 0.4231]], "relaxed_in": "r²SCAN", "starting_structure": "a calculated one from the Open Quantum Materials Database"}, "values": {"filled_shells": {"Ti 3d": {"electrons_per_atom": 2.9, "centre_eV": -1.29, "lower_mark_eV": -2.9, "upper_mark_eV": -0.2}, "Ta 5d": {"electrons_per_atom": 4.1, "centre_eV": -1.72, "lower_mark_eV": -3.5, "upper_mark_eV": -0.4}}, "states_at_the_fermi_level_per_eV_per_atom": 1.09, "mean_states_per_eV_per_atom_in_ranges_from_the_fermi_level": {"−1.5 to 0 eV": 1.43, "−0.3 to 0 eV": 1.34, "0 to 0.3 eV": 1.07, "0 to 1.5 eV": 1.04}, "shares_at_the_fermi_level_percent": {"Ti 3d": 49, "Ta 5d": 38, "the rest": 13}, "states_at_the_fermi_level_per_eV_per_atom_of_its_element": {"Ti 3d": 1.07, "Ta 5d": 0.84}}, "ground_state": {"method": "r²SCAN", "program": "our DFT code", "energy_above_hull_meV_per_atom": 57, "magnetic_order": "ferrimagnetic", "kind_of_order_is_decided_in_this_method": false}, "notes_on_the_results": {"notes": ["Within 1.5 eV of the Fermi level the density of states, per eV and atom and averaged over about 0.1 eV, is highest (1.57) at −1.25 eV. Within 1.5 eV of the Fermi level it is lowest (0.83) at +1.35 eV.", "The remaining notes are on the crystal's structure and ground state.", "Learned potentials relaxed some other structures of this formula and put them higher, and DFT didn't calculate them, so one may still be lower.", "The magnetic order is undecided, since the lowest states are too close to rank with confidence. DFT often gives a metal weak moments that the real one lacks, so this one's may not be real."]}, "run_times": {"this_property": ["Our DFT code, r²SCAN single point with density of states (12 atoms, 280 k-points, 1,344-point k-mesh for the density of states, spin-polarised): 87 s on 16 vCPUs (AMD EPYC)."]}}